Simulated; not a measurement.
{"formula": "La4SiTe2Se", "space_group": "P2/m", "property": "electric field gradients and quadrupole couplings", "method": {"name": "r²SCAN+rVV10", "program": "dft", "known_error": "In our tests on 74 crystals, 83 quadrupole couplings of various elements lay typically 10% from the measured ones, and within 25% four times in five, though small ones can be far off."}, "notes": ["The gradients are for atoms at rest. Vzz is the tensor's principal value of largest size. A coupling is the size of eQVzz/h, for the isotope's tabulated quadrupole moment Q (Stone, IAEA, INDC(NDS)-0833, 2021). A site's number counts its element's sites in the structure's order.", "Spin–orbit coupling is left out, which can move the gradients at and beside Te. In our tests it moved some heavy elements' by next to nothing, and Bi's in Bi₂Se₃ by over half."], "caution": "Some of these results are doubtful; see the notes after them.", "values": {"sites": {"La1": {"Vzz_1e21_V_per_m2": -5.32, "asymmetry": 0.02, "Vzz_axis": "along its bonds to Si and Te", "isotope": "139La", "quadrupole_coupling_size_MHz": 26.5, "highest_NQR_line_MHz": 5.68}, "La2": {"Vzz_1e21_V_per_m2": 5.36, "asymmetry": 0.12, "Vzz_axis": "along its bonds to Se and Te", "isotope": "139La", "quadrupole_coupling_size_MHz": 26.7, "highest_NQR_line_MHz": 5.71}, "Si": {"Vzz_1e21_V_per_m2": 0.3, "asymmetry": 0.59}, "Te1": {"Vzz_1e21_V_per_m2": -2.22, "asymmetry": 0.89}, "Te2": {"Vzz_1e21_V_per_m2": 3.14, "asymmetry": 0.41}, "Se": {"Vzz_1e21_V_per_m2": -1.61, "asymmetry": 0.06}}}, "structure": {"cell": {"a": 7.666, "b": 4.434, "c": 7.861, "beta": 109.05}, "sites": [["La", "2m", 0.2504, 0, 0.7746], ["La", "2n", 0.2358, 0.5, 0.2243], ["Si", "1a", 0, 0, 0], ["Te", "1f", 0, 0.5, 0.5], ["Te", "1g", 0.5, 0, 0.5], ["Se", "1e", 0.5, 0.5, 0]], "relaxed_in": "r²SCAN+rVV10", "starting_structure": "a calculated one from the Alexandria database"}, "ground_state": {"method": "r²SCAN+rVV10", "program": "dft", "energy_above_hull_meV_per_atom": 1, "magnetic_order": "none"}, "notes_on_the_results": {"notes": ["At Si, Te1, Te2 and Se, a coarser mesh of k-points may change the gradient by up to a quarter, or by 0.04 × 10²¹ V/m² where it is small.", "Where the asymmetry is near 1, Vzz's sign and axis say little."]}, "run_times": {"this_property": ["r²SCAN+rVV10 single point with electric field gradients, 2 runs (8 atoms): 22 s (770 k-points) and 49 s (1,620 k-points) on 16 vCPUs (AMD EPYC)."]}}